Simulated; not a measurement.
{"formula": "LuNiSi3", "space_group": "Cmmm", "property": "sound speeds, the Debye temperature, and rough estimates of the thermal conductivity", "method": {"name": "Christoffel's equation for sound, starting from the crystal as relaxed in BEEF-vdW", "program": "VASP 6.6.1", "run_in": "BEEF-vdW", "by_quantity": ["Debye temperature, longitudinal speed of sound, transverse speed of sound: BEEF-vdW, from the elastic constants"], "in_general": "The elastic constants, from strained cells in the ground state's own method, give the speeds and the Debye temperature. Cahill's model gives the conductivity of a glass, and Slack's formula a rough one for the crystal, with no scattering calculated and the anharmonicity guessed from Poisson's ratio. In our test on 51 measured crystals, with r²SCAN's elastic constants, Slack's was typically off by a factor of 2.6, either way. The ground state's own program gives the stresses. Our own scripts fit the elastic constants to them, and apply the published formulas."}, "caution": "Some of these results are doubtful; see the notes after them.", "values": {"longitudinal_sound_speed_of_a_polycrystal_in_km/s": 5.93, "shear_sound_speed_of_a_polycrystal_in_km/s": 3.52, "Debye_mean_of_the_sound_speeds_in_km/s": 3.89, "highest_sound_speed_in_any_direction_in_km/s": 6.68, "lowest_sound_speed_in_any_direction_in_km/s": 3.35, "acoustic_impedance_of_a_polycrystal_in_MRayl": 39.4, "Debye_temperature_from_the_elastic_constants_in_K": 461, "least_lattice_thermal_conductivity_at_300_K_by_Cahill's_model_in_W/(m_K)": 1.0, "lattice_thermal_conductivity_at_300_K_by_Slack's_formula_in_W/(m_K)": null}, "structure": {"cell": {"a": 3.901, "b": 20.915, "c": 3.893}, "sites": [["Lu", "4i", 0, 0.1694, 0], ["Ni", "4j", 0, 0.3884, 0.5], ["Si", "4i", 0, 0.4439, 0], ["Si", "4j", 0, 0.0562, 0.5], ["Si", "4j", 0, 0.2814, 0.5]], "relaxed_in": "BEEF-vdW", "starting_structure": "a calculated one, made by putting other elements into a structure from the Materials Project or the Crystallography Open Database and relaxing it with the learned potential PET-OMat"}, "notes_on_the_results": {"notes": ["Sound, from the elastic constants by VASP's BEEF-vdW: in a polycrystal 5.93 km/s lengthwise and 3.52 in shear, from a bulk modulus of 124 GPa, a shear modulus of 82.6 GPa and a density of 6.65 g/cm³. Its acoustic impedance is 39.4 MRayl.", "The three waves' speeds in km/s are 5.85, 3.66 and 3.35 along a; 6.68, 3.66 and 3.37 along b; 5.57, 3.37 and 3.35 along c. Over all directions they range from 3.35 to 6.68.", "Debye temperature: 461 K, from a mean speed of 3.89 km/s, which is over the single crystal's directions and weights the slowest waves most.", "Cahill's model gives 1.00 W/(m K) at 300 K for the conductivity that its lattice would have as a glass, which is roughly the least that it could have.", "In BEEF-vdW it is a metal, whose electrons carry and scatter heat, so Slack's estimate is left out.", "A strain moves atoms by up to 0.09 Å, so a constant may depend on the strain's size."]}, "run_times": {"this_calculation": ["The learned potential PET-OMat, finite-difference Hessian to precondition DFT's relaxation, 7 runs (10 atoms): 10 to 13 s each on 4 vCPUs, summing to 79 s.", "VASP, BEEF-vdW relaxation in a fixed cell for the elastic constants, 7 runs (10 atoms, 15×15×15 k-mesh): from 74 min (5 steps) to 2.2 h (3 steps) on 16 vCPUs, summing to 12 h.", "VASP, BEEF-vdW single point for the elastic constants (10 atoms, 15×15×15 k-mesh): 13 min on 16 vCPUs (Intel Xeon).", "Together these used 191 vCPU-hours."]}}